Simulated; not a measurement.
{"formula": "TlNbH2Cl8", "space_group": "P-1", "property": "orbital make-up of the electronic states", "method": {"name": "r²SCAN+rVV10, with Löwdin's projections of the states", "program": "our DFT code", "known_error": "In our tests on 61 crystals, our DFT code and VASP agreed within 0.05 eV on a centre and 1 point on a share nine times in ten, but another choice of orbitals often changes a share by 10 to 60% of itself, and typically moves a centre by 0.1 eV, or by 0.3 for an early metal's d and 0.7 for a metal's p."}, "notes": ["Our DFT code projects the states on free atoms' orbitals, made orthogonal by Löwdin's method, and our own script averages over energy, so counts and shares are approximate.", "A shell's centre is the mean energy of the middle 80% of its filled states, over all its element's atoms, and its marks are the means around their 10% and 90% points. Its count includes its share of the bonds, so a formally empty shell has one too.", "Energies are from the valence-band top, and states are counted down to −12 eV, or −17 for Tl 6s, Tl 6p, Nb 4d and Cl 3p. A shell may have gaps between its marks, so its centre is a mean and needn't be a level. Weight in a distant band can pull a mark far out, and the centre too.", "The shares of the highest filled and the lowest empty state are means over any states that are degenerate with them. Those within 0.3 eV can differ, since a flatter band nearby can outweigh that state.", "The rest of the states lies in shells that aren't named, such as most elements' outer s, or in no orbital, as between the atoms. Most metals' empty p shells aren't projected on, so their neighbours' counts and shares take in part of that weight.", "These states are calculated without spin–orbit coupling, which would split Tl 6p.", "The remaining notes are on the crystal's structure and ground state.", "The gap of a halide in r²SCAN+rVV10 is typically 25 to 35% too narrow, by our tests."], "caution": "The crystal's structure or ground state is in some doubt; see the notes after the results.", "structure": {"cell": {"a": 6.306, "b": 7.154, "c": 6.487, "alpha": 89.26, "beta": 96.27, "gamma": 100.62}, "sites": [["Tl", "1a", 0, 0, 0], ["Nb", "1e", 0.5, 0.5, 0], ["H", "2i", 0.3684, 0.8153, 0.6141], ["Cl", "2i", 0.1969, 0.8917, 0.5684], ["Cl", "2i", 0.1591, 0.4235, 0.8039], ["Cl", "2i", 0.4087, 0.7812, 0.1195], ["Cl", "2i", 0.3539, 0.3293, 0.2875]], "relaxed_in": "r²SCAN+rVV10", "starting_structure": "a calculated one from the Alexandria database"}, "values": {"filled_shells": {"Tl 6s": {"electrons_per_atom": 2.0, "centre_eV": -2.51, "lower_mark_eV": -4.2, "upper_mark_eV": -0.2}, "Tl 6p": {"electrons_per_atom": 0.7, "centre_eV": null, "lower_mark_eV": null, "upper_mark_eV": -1.0}, "Nb 4d": {"electrons_per_atom": 3.4, "centre_eV": null, "lower_mark_eV": null, "upper_mark_eV": -2.1}, "H 1s": {"electrons_per_atom": 0.4, "centre_eV": -5.02, "lower_mark_eV": -5.5, "upper_mark_eV": -4.5}, "Cl 3p": {"electrons_per_atom": 5.3, "centre_eV": -1.7, "lower_mark_eV": -3.9, "upper_mark_eV": -0.4}}, "shares_within_0.3_eV_of_the_valence_band_top_percent": {"Cl 3p": 83, "Tl 6s": 15, "Nb 4d": 1, "the rest": 1}, "shares_within_0.3_eV_of_the_conduction_band_bottom_percent": {"Nb 4d": 67, "Cl 3p": 27, "Tl 6p": 2, "the rest": 3}, "shares_of_the_highest_filled_state_percent": {"Cl 3p": 80, "Tl 6s": 19}, "shares_of_the_lowest_empty_state_percent": {"Nb 4d": 69, "Cl 3p": 22, "Tl 6p": 7, "the rest": 3}}, "ground_state": {"method": "r²SCAN+rVV10", "program": "our DFT code", "energy_above_hull_meV_per_atom": 14, "magnetic_order": "none"}, "notes_on_the_results": {"notes": ["Part of Tl 6p lies far down, among the s bands, which pull its lower mark down to −14.5 eV, and can pull its centre too, which comes out at −5.13 eV, so neither is given as a value.", "Part of Nb 4d lies far down, among the s bands, which pull its lower mark down to −11.3 eV, and can pull its centre too, which comes out at −3.63 eV, so neither is given as a value.", "The remaining notes are on the crystal's structure and ground state.", "The crystal's relaxation moved far from the starting structure."]}, "run_times": {"this_property": ["Our DFT code, r²SCAN+rVV10 single point with density of states (12 atoms, 4×4×4 k-mesh, 648-point k-mesh for the density of states): 57 s on 16 vCPUs (Intel Xeon)."]}}